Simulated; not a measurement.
{"formula": "Pd2AuBi", "space_group": "P4/mmm", "property": "band gap", "method": {"name": "HSE06, without phonons or spin–orbit coupling", "program": "dft", "known_error": "In our tests HSE06 closed several narrow gaps, of up to 0.3 eV, and an optical one of 0.75 eV. A zero can also be false where the real crystal has a lower symmetry."}, "caution": "The crystal's structure or ground state is in some doubt; see the notes after the results.", "values": {"band_gap_eV": 0.0, "band_gap_with_spin_orbit_eV": null}, "structure": {"cell": {"a": 4.684, "c": 3.349}, "sites": [["Pd", "2e", 0, 0.5, 0.5], ["Au", "1a", 0, 0, 0], ["Bi", "1c", 0.5, 0.5, 0]], "relaxed_in": "r²SCAN", "starting_structure": "a calculated one from the Alexandria database"}, "ground_state": {"method": "r²SCAN", "program": "dft", "energy_above_hull_meV_per_atom": 105, "band_gap_eV": 0.0, "band_gap_with_spin_orbit_eV": 0.0, "magnetic_order": "none"}, "notes_on_the_results": {"notes": ["HSE06 with spin–orbit coupling wasn't run, since so plain a metal would have no gap with it either.", "The remaining notes are on the crystal's structure and ground state.", "Another structure of this formula, one from the Materials Project in space group Fm-3m, lies 80 meV per atom below the crystal."]}, "run_times": {"this_property": ["HSE06 single point with band energies (4 atoms, 250 k-points, bands at 8 k-points): 12 s on 16 vCPUs (Intel Xeon)."]}}